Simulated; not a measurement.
{"formula": "BaAl4O7", "space_group": "Pmn2_1", "property": "Raman spectrum", "method": {"name": "harmonic modes at Γ, from force constants, Born charges and Raman tensors by perturbation theory in r²SCAN, with Placzek's formula for a powder's areas at 532 nm and 300 K, off resonance", "program": "The DFT code, with our own scripts for the modes, their symmetries and their areas", "known_error": "In our tests on 40 insulators, half of 110 measured Raman lines were met within 1.4%, and nine in ten within 7%; the line of largest area was the one that is measured strongest in 8 of 10 crystals (whose spectra we took from memory), and no efficiency was set against a measured one."}, "notes": ["Strongest means of largest area. Widths aren't calculated, and a narrow line may stand taller.", "Only a few kinds of bond are examined in naming a mode's motion, so it may also stretch others.", "Stability away from Γ wasn't calculated.", "The remaining notes are on the crystal's structure and ground state.", "The gap in r²SCAN is typically 20 to 30% too narrow, by our tests."], "caution": "Some of these results are doubtful; see the notes after them.", "values": {"lines_allowed_by_symmetry": 69, "strongest_line_cm-1": 609, "strongest_line_percent_of_area": 14, "strongest_line_efficiency_1e-9_per_cm_per_sr": 14, "total_efficiency_1e-9_per_cm_per_sr": 94, "lines": [{"frequency_cm-1": 50, "symmetry": "A1", "area_percent_of_strongest": 47, "kinetic_energy_and_motion": "Ba 95%"}, {"frequency_cm-1": 60, "symmetry": "B2", "area_percent_of_strongest": 3, "kinetic_energy_and_motion": "Ba 87%"}, {"frequency_cm-1": 76, "symmetry": "B2", "area_percent_of_strongest": 10, "kinetic_energy_and_motion": "Ba 69%, O 17%"}, {"frequency_cm-1": 76, "symmetry": "A2", "area_percent_of_strongest": 3, "kinetic_energy_and_motion": "O 36%, Ba 33%, Al 31%"}, {"frequency_cm-1": 77, "symmetry": "B1", "area_percent_of_strongest": 6, "kinetic_energy_and_motion": "O 45%, Al 40%"}, {"frequency_cm-1": 87, "symmetry": "B1", "area_percent_of_strongest": 25, "kinetic_energy_and_motion": "Ba 45%, O 33%, Al 22%"}, {"frequency_cm-1": 89, "symmetry": "A1", "area_percent_of_strongest": 66, "kinetic_energy_and_motion": "Ba 62%, O 23%, Al 16%"}, {"frequency_cm-1": 108, "symmetry": "A2", "area_percent_of_strongest": 5, "kinetic_energy_and_motion": "Ba 66%, O 19%, Al 15%"}, {"frequency_cm-1": 146, "symmetry": "A2", "area_percent_of_strongest": 29, "kinetic_energy_and_motion": "O 74%, Al 26%"}, {"frequency_cm-1": 155, "symmetry": "B2", "area_percent_of_strongest": "<1", "kinetic_energy_and_motion": "O 83%, Al 16%"}, {"frequency_cm-1": 160, "symmetry": "A1", "area_percent_of_strongest": "<1", "kinetic_energy_and_motion": "O 70%, Al 28%"}, {"frequency_cm-1": 167, "symmetry": "A1", "area_percent_of_strongest": 38, "kinetic_energy_and_motion": "O 87%"}, {"frequency_cm-1": 168, "symmetry": "B2", "area_percent_of_strongest": 4, "kinetic_energy_and_motion": "O 66%, Al 32%"}, {"frequency_cm-1": 173, "symmetry": "B1", "area_percent_of_strongest": 31, "kinetic_energy_and_motion": "O 91%"}, {"frequency_cm-1": 176, "symmetry": "A2", "area_percent_of_strongest": 6, "kinetic_energy_and_motion": "O 73%, Al 27%"}, {"frequency_cm-1": 189, "symmetry": "B2", "area_percent_of_strongest": "<1", "kinetic_energy_and_motion": "O 70%, Al 28%"}, {"frequency_cm-1": 212, "symmetry": "A1", "area_percent_of_strongest": 28, "kinetic_energy_and_motion": "O 72%, Al 28%"}, {"frequency_cm-1": 230, "symmetry": "A2", "area_percent_of_strongest": 10, "kinetic_energy_and_motion": "O 74%, Al 26%"}, {"frequency_cm-1": 245, "symmetry": "B1", "area_percent_of_strongest": "<1", "kinetic_energy_and_motion": "O 50%, Al 50%"}, {"frequency_cm-1": 269, "symmetry": "A1", "area_percent_of_strongest": "<1", "kinetic_energy_and_motion": "O 87%"}, {"frequency_cm-1": 284, "symmetry": "A2", "area_percent_of_strongest": 2, "kinetic_energy_and_motion": "Al 59%, O 41%"}, {"frequency_cm-1": 301, "symmetry": "B2", "area_percent_of_strongest": 7, "kinetic_energy_and_motion": "O 69%, Al 31%"}, {"frequency_cm-1": 304, "symmetry": "B1", "area_percent_of_strongest": 1, "kinetic_energy_and_motion": "O 82%, Al 17%"}, {"frequency_cm-1": 310, "symmetry": "B2", "area_percent_of_strongest": 6, "kinetic_energy_and_motion": "O 86%"}, {"frequency_cm-1": 311, "symmetry": "A1", "area_percent_of_strongest": 11, "kinetic_energy_and_motion": "O 59%, Al 40%"}, {"frequency_cm-1": 317, "symmetry": "A2", "area_percent_of_strongest": "<1", "kinetic_energy_and_motion": "O 60%, Al 40%"}, {"frequency_cm-1": 337, "symmetry": "A1", "area_percent_of_strongest": 32, "kinetic_energy_and_motion": "O 79%, Al 20%"}, {"frequency_cm-1": 342, "symmetry": "B1", "area_percent_of_strongest": 13, "kinetic_energy_and_motion": "O 57%, Al 42%"}, {"frequency_cm-1": 360, "symmetry": "A2", "area_percent_of_strongest": "<1", "kinetic_energy_and_motion": "O 68%, Al 32%"}, {"frequency_cm-1": 370, "symmetry": "B2", "area_percent_of_strongest": 12, "kinetic_energy_and_motion": "O 71%, Al 28%"}, {"frequency_cm-1": 380, "symmetry": "B2", "area_percent_of_strongest": 4, "kinetic_energy_and_motion": "O 85%"}, {"frequency_cm-1": 381, "symmetry": "A1", "area_percent_of_strongest": 7, "kinetic_energy_and_motion": "Al 52%, O 48%"}, {"frequency_cm-1": 382, "symmetry": "A2", "area_percent_of_strongest": "<1", "kinetic_energy_and_motion": "Al 68%, O 32%"}, {"frequency_cm-1": 397, "symmetry": "B1", "area_percent_of_strongest": 3, "kinetic_energy_and_motion": "O 52%, Al 48%"}, {"frequency_cm-1": 405, "symmetry": "A1", "area_percent_of_strongest": 63, "kinetic_energy_and_motion": "O 51%, Al 49%"}, {"frequency_cm-1": 405, "symmetry": "B1", "area_percent_of_strongest": 21, "kinetic_energy_and_motion": "O 66%, Al 34%"}, {"frequency_cm-1": 437, "symmetry": "B2", "area_percent_of_strongest": "<1", "kinetic_energy_and_motion": "Al 51%, O 49%"}, {"frequency_cm-1": 457, "symmetry": "A1", "area_percent_of_strongest": 19, "kinetic_energy_and_motion": "O 58%, Al 42%"}, {"frequency_cm-1": 468, "symmetry": "A2", "area_percent_of_strongest": 2, "kinetic_energy_and_motion": "O 61%, Al 39%"}, {"frequency_cm-1": 530, "symmetry": "B1", "area_percent_of_strongest": "<1", "kinetic_energy_and_motion": "Al 71%, O 29%"}, {"frequency_cm-1": 545, "symmetry": "B2", "area_percent_of_strongest": "<1", "kinetic_energy_and_motion": "Al 70%, O 30%"}, {"frequency_cm-1": 604, "symmetry": "B1", "area_percent_of_strongest": 7, "kinetic_energy_and_motion": "Al 56%, O 44%"}, {"frequency_cm-1": 609, "symmetry": "A1", "area_percent_of_strongest": 100, "kinetic_energy_and_motion": "O 63%, Al 37%"}, {"frequency_cm-1": 615, "symmetry": "A2", "area_percent_of_strongest": "<1", "kinetic_energy_and_motion": "Al 52%, O 48%; stretches Al–O"}, {"frequency_cm-1": 617, "symmetry": "B2", "area_percent_of_strongest": "<1", "kinetic_energy_and_motion": "Al 55%, O 45%"}, {"frequency_cm-1": 634, "symmetry": "B1", "area_percent_of_strongest": 1, "kinetic_energy_and_motion": "Al 53%, O 47%; stretches Al–O"}, {"frequency_cm-1": 636, "symmetry": "B2", "area_percent_of_strongest": 4, "kinetic_energy_and_motion": "O 61%, Al 39%; stretches Al–O"}, {"frequency_cm-1": 661, "symmetry": "A1", "area_percent_of_strongest": 3, "kinetic_energy_and_motion": "Al 55%, O 45%; stretches Al–O"}, {"frequency_cm-1": 678, "symmetry": "A2", "area_percent_of_strongest": 1, "kinetic_energy_and_motion": "Al 68%, O 32%; stretches Al–O"}, {"frequency_cm-1": 690, "symmetry": "A1", "area_percent_of_strongest": 2, "kinetic_energy_and_motion": "Al 69%, O 31%; stretches Al–O"}, {"frequency_cm-1": 691, "symmetry": "B2", "area_percent_of_strongest": 5, "kinetic_energy_and_motion": "Al 65%, O 35%; stretches Al–O"}, {"frequency_cm-1": 704, "symmetry": "A2", "area_percent_of_strongest": 2, "kinetic_energy_and_motion": "O 78%, Al 22%; stretches Al–O"}, {"frequency_cm-1": 716, "symmetry": "A1", "area_percent_of_strongest": 11, "kinetic_energy_and_motion": "O 69%, Al 31%; stretches Al–O"}, {"frequency_cm-1": 717, "symmetry": "B1", "area_percent_of_strongest": 5, "kinetic_energy_and_motion": "O 73%, Al 27%; stretches Al–O"}, {"frequency_cm-1": 722, "symmetry": "A2", "area_percent_of_strongest": "<1", "kinetic_energy_and_motion": "O 77%, Al 23%; stretches Al–O"}, {"frequency_cm-1": 723, "symmetry": "A1", "area_percent_of_strongest": 7, "kinetic_energy_and_motion": "O 74%, Al 26%; stretches Al–O"}, {"frequency_cm-1": 729, "symmetry": "B2", "area_percent_of_strongest": 3, "kinetic_energy_and_motion": "O 73%, Al 27%; stretches Al–O"}, {"frequency_cm-1": 743, "symmetry": "B1", "area_percent_of_strongest": "<1", "kinetic_energy_and_motion": "O 79%, Al 21%; stretches Al–O"}, {"frequency_cm-1": 760, "symmetry": "B2", "area_percent_of_strongest": 1, "kinetic_energy_and_motion": "O 77%, Al 23%; stretches Al–O"}, {"frequency_cm-1": 843, "symmetry": "A2", "area_percent_of_strongest": "<1", "kinetic_energy_and_motion": "O 90%; stretches Al–O"}, {"frequency_cm-1": 856, "symmetry": "B1", "area_percent_of_strongest": "<1", "kinetic_energy_and_motion": "O 80%, Al 20%; stretches Al–O"}, {"frequency_cm-1": 858, "symmetry": "B2", "area_percent_of_strongest": "<1", "kinetic_energy_and_motion": "O 79%, Al 21%; stretches Al–O"}, {"frequency_cm-1": 873, "symmetry": "A1", "area_percent_of_strongest": 4, "kinetic_energy_and_motion": "O 80%, Al 20%; stretches Al–O"}, {"frequency_cm-1": 877, "symmetry": "B1", "area_percent_of_strongest": 2, "kinetic_energy_and_motion": "O 70%, Al 30%; stretches Al–O"}, {"frequency_cm-1": 878, "symmetry": "A2", "area_percent_of_strongest": 3, "kinetic_energy_and_motion": "O 69%, Al 31%; stretches Al–O"}, {"frequency_cm-1": 882, "symmetry": "A1", "area_percent_of_strongest": 4, "kinetic_energy_and_motion": "O 70%, Al 30%; stretches Al–O"}, {"frequency_cm-1": 906, "symmetry": "B1", "area_percent_of_strongest": "<1", "kinetic_energy_and_motion": "O 72%, Al 28%; stretches Al–O"}, {"frequency_cm-1": 933, "symmetry": "A2", "area_percent_of_strongest": 2, "kinetic_energy_and_motion": "O 70%, Al 30%; stretches Al–O"}, {"frequency_cm-1": 971, "symmetry": "B2", "area_percent_of_strongest": "<1", "kinetic_energy_and_motion": "O 62%, Al 38%; stretches Al–O"}], "optical_modes_by_where_symmetry_allows_them": {"Raman": "17A2", "Raman and infrared": "18A1 + 16B1 + 18B2"}, "mean_electronic_permittivity": 2.79}, "structure": {"cell": {"a": 12.823, "b": 5.151, "c": 4.902}, "sites": [["Ba", "2a", 0, 0.1774, 0], ["Al", "4b", 0.1188, 0.6794, 0.4802], ["Al", "4b", 0.2495, 0.1781, 0.4708], ["O", "2a", 0, 0.7966, 0.3668], ["O", "4b", 0.1324, 0.735, 0.8288], ["O", "4b", 0.1365, 0.3515, 0.4076], ["O", "4b", 0.2232, 0.8641, 0.3259]], "relaxed_in": "r²SCAN", "starting_structure": "a calculated one from the Alexandria database"}, "ground_state": {"method": "r²SCAN", "program": "dft", "energy_above_hull_meV_per_atom": 38, "magnetic_order": "none"}, "notes_on_the_results": {"notes": ["The line at 89 cm⁻¹ is 66% as strong as the strongest, so the calculation's error could make them change places.", "In the vibration at 609 cm⁻¹, with the largest move of an atom taken as 0.1 Å, the first-order changes of length include −0.09 to +0.10 Å for Al–O (1.73 to 1.81 Å long, and changing most at 1.80) and +0.06 to +0.08 Å for Ba–O (2.66 to 2.96 Å long, and changing most at 2.66).", "For the three strongest lines, the sites with at least 15% of the kinetic energy are: O2 (24%), Al1 (20%), O3 (18%) and Al2 (17%) in the A1 line at 609 cm⁻¹; Ba (62%) in the A1 line at 89 cm⁻¹; Al1 (41%), O3 (17%) and O2 (17%) in the A1 line at 405 cm⁻¹. An element's sites are numbered in the structure's order.", "Polar modes are given at their transverse frequencies, with only the Raman area that is scattered within about 15 cm⁻¹ of those. Their longitudinal and oblique waves scatter at other frequencies, up to 979 cm⁻¹, and are left out of the lines, the total and the shares.", "The remaining notes are on the crystal's structure and ground state.", "Another structure of this formula, one built by analogy with a form of SrAl₄O₇, in space group C2/c, lies 21 meV per atom below the crystal."]}, "run_times": {"this_property": ["r²SCAN DFPT Γ-point phonons, permittivity and Born charges with their ground state (24 atoms, 32 k-points, further k-points of its own for the field's response): 64 s on 16 vCPUs (AMD EPYC).", "r²SCAN DFPT Raman tensors and χ⁽²⁾ with their ground state (24 atoms, 24 k-points, 50-point k-mesh for the density and further k-points of its own for the field's response): 51 s on 16 vCPUs (AMD EPYC).", "Together these used 31 vCPU-minutes."]}}